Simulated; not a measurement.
{"formula": "Cu2As4S3Cl2", "space_group": "P2_1/m", "property": "one free layer's structure and bands, and the energy to peel it off the crystal", "method": {"name": "r²SCAN+rVV10", "program": "dft", "known_error": "In our tests its exfoliation energies lay within the wide scatter of measurements for three crystals and 35% under the one measurement for a fourth, the gaps of 11 monolayers were on average a fifth narrower than tunnelling spectra give on a substrate (which itself narrows them), and the ionisation energies of three dichalcogenides were within 0.15 eV of the usual values on a substrate, so that with the narrow gaps their affinities came out 0.4 to 0.6 eV too large, while wide-gap BN's ionisation energy was 1.5 eV too small."}, "notes": ["The layer is polar, so its ionisation energies and affinities are for its lower face and then its upper one, by the heights in its structure.", "The layer's values leave out spin–orbit coupling.", "The layer was relaxed with about 14 Å of vacuum between its images, keeping its symmetry, and wasn't tested for distortions or unstable vibrations. Its cell is converged to about 0.3% by its stress, with any steps made between relaxations in fixed cells.", "The space group and the ground state are the bulk crystal's, as are the sizes of the errors in the later notes, though their warnings about the method hold for the layer too.", "The remaining notes are on the crystal's structure and ground state.", "r²SCAN binds monovalent Cu in halides too weakly against divalent Cu and the metal, by 0.3 to 0.5 eV for each Cu atom in our tests against measurement. So it makes the real CuCl, CuBr and CuI unstable, and halides with less Cu too stable.", "r²SCAN+rVV10 puts Cu's and Ag's filled d levels too high, so such a compound's gap is typically 0.6 to 1.1 eV too narrow, and can close."], "caution": "Some of these results are doubtful; see the notes after them.", "structure": {"free_layer": {"layer_group_in_its_standard_setting": "pm11", "cell": {"a": 6.116, "b": 6.805, "gamma": 90.0}, "columns": ["element", "x", "y", "height_Å"], "atoms": [["Cu", 0.1923, 0.2902, -0.368], ["Cu", 0.1923, 0.7098, -0.368], ["As", 0.6832, 0.0, -1.269], ["As", 0.7905, 0.1829, 2.043], ["As", 0.7905, 0.8171, 2.043], ["As", 0.4442, 0.0, 2.071], ["S", 0.8251, 0.2535, -0.138], ["S", 0.8251, 0.7465, -0.138], ["S", 0.3533, 0.0, -0.137], ["Cl", 0.2746, 0.5, -2.071], ["Cl", 0.27, 0.5, 1.471]], "relaxed_in": "r²SCAN+rVV10"}, "bulk_crystal": {"cell": {"a": 6.144, "b": 6.897, "c": 11.793, "beta": 102.91}, "sites": [["Cu", "4f", 0.0573, 0.0321, 0.1901], ["As", "2e", 0.4931, 0.25, 0.898], ["As", "2e", 0.5784, 0.25, 0.5958], ["As", "4f", 0.2379, 0.0691, 0.6086], ["S", "2e", 0.7609, 0.25, 0.7866], ["S", "4f", 0.304, -0.0022, 0.8003], ["Cl", "2e", 0.1081, 0.25, 0.0507], ["Cl", "2e", 0.2093, 0.25, 0.3512]], "relaxed_in": "r²SCAN+rVV10", "starting_structure": "a calculated one from the Materials Project"}}, "values": {"exfoliation_energy_meV_per_Å2": 27.2, "exfoliation_energy_meV_per_atom": 105, "layer_band_gap_eV": 1.42, "layer_gap_is_direct": true, "layer_valence_top_at": "Γ", "layer_conduction_bottom_at": "Γ", "layer_ionisation_energy_eV": [5.74, 4.75], "layer_electron_affinity_eV": [4.32, 3.33], "layer_step_in_vacuum_level_eV": 0.99, "layer_magnetic_order": "none", "layer_thickness_between_outermost_nuclei_Å": 4.14, "layer_strain_when_freed_percent": {"least": -1.3, "greatest": -0.5}, "layer_spacing_in_the_crystal_Å": 5.75, "shortest_contact_between_layers_Å": 3.25}, "ground_state": {"method": "r²SCAN+rVV10", "program": "dft", "energy_above_hull_meV_per_atom": 33, "magnetic_order": "none"}, "notes_on_the_results": {"notes": ["Where the edges lie is less sure than the gap, since other valleys may come close.", "The layer's gap in HSE06 isn't given, since that is set up only for a layer with a gap of its own whose two faces' vacuum levels differ by under 0.5 eV.", "The shortest contact between the crystal's layers is As–Cl, which may be partly a chemical bond, unlike those in the van der Waals crystals of our tests."]}, "run_times": {"this_property": ["r²SCAN+rVV10 single point, 10 runs (22 atoms, 48 k-points): 7 to 19 s each on 16 vCPUs (AMD EPYC), summing to 2.2 min.", "r²SCAN+rVV10 single point, 2 runs (11 atoms, 16 k-points, cell with vacuum): 12 to 18 s each on 4 vCPUs (AMD EPYC).", "r²SCAN+rVV10 relaxation in a fixed cell, 4 runs (11 atoms, 16 k-points, cell with vacuum): from 11 s to 16 s (both of those: 6 steps) on 16 vCPUs (AMD EPYC), summing to 54 s.", "r²SCAN+rVV10 single point with band energies, 2 runs (11 atoms, 16 k-points, cell with vacuum): 8 s (bands at 14 k-points) and 20 s (bands at 56 k-points) on 16 vCPUs (AMD EPYC).", "Together these used 59 vCPU-minutes."]}}